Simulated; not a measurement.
{"material": "amorphous SiO₂/largely crystalline HfO₂ with an oxide layer of 75% W and 25% Ce", "family": "dipole layers between amorphous silica and largely crystalline hafnia", "design": {"dopant": "W", "codopant": "Ce", "share": 25}, "added_cations_1e14_per_cm2": {"Ce": 1.81, "W": 5.44}, "method": "Learned potentials made this structure. NEP89 quenched the two films, and PET-MAD relaxed them, and then, with every mass set to 25 u, melted the middle of the stack at 5000 K, held it at 3200 K for 4.5 ps, cooled it to 1400 K in 9 ps and then to 100 K, and relaxed it. r²SCAN in our DFT code at 500 eV (PAW, Γ point, dipole correction) then relaxed it for up to 12 steps, towards 0.12 eV/Å. Atoms tagged 0 stayed where the potentials put them, and those tagged 2 moved as one body. The undoped stacks' and crystalline oxides' values were calculated beforehand in our DFT code, with the same PAW files. A threshold shift is the vacuum step of a blank, which is the same stack with a layer of HfO₂, less this stack's.", "check_against_measurements": {"summary": "This method missed its check against measured shifts twice. At first, against the stack with no layer, only three of La, Al, Y, Mg and Sc had the right sign, where four were asked. The blank was brought in after that, and Ti, Ta, Sr and three lanthanides were tried, the last with Y standing in for them in the melt. Differences between layers were then 0.32 V off (root mean square), where 0.25 was allowed and predicting no change gives 0.44. Against the blank, ten of the 11 shifts were too negative, and two of the three measured as positive weren't reproduced. The most negative shift was about twice the largest reported for it, and for the four new elements with negative measured shifts, differences were no better than predicting none. So the check supports a large change's direction, and not its size. Most measured doses are unknown, and two values are inferred from abstracts. The other elements, and the gap, thickness and energy, are unchecked.", "properties": {"threshold shift": {"bar": "missed, with differences between layers 0.32 V off, where 0.25 was allowed and predicting no change gives 0.44, and two of three measured positive shifts not reproduced", "least_change_taken_as_resolved": "0.75 V"}}}, "limits": "There is no silicon channel, gate metal or fixed charge, and the layer was put at the interface by hand. The potentials have no explicit long-range electrostatics. PET-MAD's energies favour large dipoles more than r²SCAN's do, so it probably exaggerates differences between layers. The slab's free faces can set its gap. The melt's height is fixed by an assumed volume for each oxide, which the added thickness mostly repeats.", "zero_of_the_shifts": "The blank only adds HfO₂ to HfO₂, which should shift nothing, yet its vacuum step lies 0.26 ± 0.05 V from that of the stack with no layer, for an unknown cause. So the zero of these shifts is unsure by about that much, and those from the blank were mostly more negative than the measured ones.", "cells": 123, "threshold_shift_V": {"mean": -0.38, "standard_error": 0.066}, "added_thickness_angstrom": {"mean": 4.06, "standard_error": 0.03}, "slab_gap_r2SCAN_plus_HSE06_opening_eV": {"mean": 2.736, "standard_error": 0.059}, "energy_per_cation_from_crystalline_oxide_eV": {"mean": 0.175, "standard_error": 0.036}, "single_cells_shifts_V": [0.32, -0.59, 0.11, -0.29, -0.95, 1.15, -1.0, 0.23, -0.6, -0.43, -0.53, 2.09, -0.94, 0.77, -1.0, -0.46, -0.31, -0.19, -2.06, -0.8, 0.78, 0.42, 0.67, -1.19, 1.14, -0.8, -1.15, -0.54, 0.56, 0.1, -0.44, -1.02, -1.29, -0.77, -0.19, -0.34, -0.59, -1.11, -0.6, -0.69, 0.11, 0.6, -1.59, -0.76, 0.88, -0.24, 1.24, -0.51, -0.22, -0.04, -0.52, -0.49, 0.43, -0.01, 0.12, -0.79, -0.15, -1.08, -1.4, 0.14, -0.23, -0.51, -0.13, -1.22, 0.24, -0.06, -1.32, -0.65, -0.49, -0.72, -0.89, 0.03, -0.36, -0.8, -1.18, -0.79, -1.96, -0.94, -0.61, -0.53, 0.07, -0.32, -1.19, -0.38, -0.74, 0.16, -2.13, -0.96, -0.88, -0.13, -0.33, 1.41, -1.33, -1.18, -1.39, -0.37, -1.27, -1.73, -0.57, -0.14, 0.94, 0.06, -1.17, -0.11, -0.3, -1.08, 0.36, -0.28, 0.08, -0.59, 0.01, -0.31, -1.4, 0.21, 0.62, -1.07, 0.09, 0.85, -0.67, -0.33, 0.31, 0.6, -0.31], "report": "Means over 123 cells, each ± its standard error. Learned potentials melted, quenched and relaxed them, and r²SCAN relaxed their middles further.\nLeft out: 5 because the gap was under 0.2 eV.\nThreshold shift from the blank: −0.38 ± 0.07 V. Single cells scatter by 0.74 V, with quartiles of −0.88, −0.43 and +0.07 V.\nThat is a dipole of −0.14 ± 0.02 D for each added cation, counted positive where the hafnia's side is positive.\nFrom the stack with no layer, the shift would be −0.11 ± 0.07 V. The check against measurements didn't settle which zero is better.\nFormal ionic charges on the same atoms, with no electronic screening, would give −0.44 ± 0.42 V from the blank.\nIn 4 of the cells, HSE06 at fixed atoms moves the shift by −0.01 ± 0.01 V. That isn't included.\nNo measured shift was compared for Ce.\nNo measured shift was compared for W.\nCe: effective coordination number 4.7, with Ce–O bonds of 2.20 Å. Of its oxygens, 27% also bind Si and 36% Hf. Its depths have a standard deviation of 2.2 Å.\nW: effective coordination number 4.5, with W–O bonds of 1.83 Å. Of its oxygens, 15% also bind Si and 52% Hf. Its depths have a standard deviation of 1.9 Å.\nAgainst the stack with no layer, Si–O–Si bridges change by +0.5 ± 0.2 a cell, and oxygens on just one Si by −0.8 ± 0.4. Against the blank, whose HfO₂ itself opens about two bridges, they change by +2.5 ± 0.2 and −4.9 ± 0.3.\nThickness added to the stack with no layer: +4.06 ± 0.03 Å. The melt was held 3.85 Å taller, by an assumed 53.1 Å³ for each added cation with its oxygen, so this thickness mostly repeats an input.\nGap of the whole slab: 2.74 ± 0.06 eV, against 5.09 in the blank. It is r²SCAN's mean of 1.28 eV, plus the 1.46 eV that HSE06 adds in 4 of the cells.\nIn r²SCAN the highest filled state lies 94% on O, with 44% in the two unmelted outer layers. In r²SCAN the lowest empty state lies 95% on Ce, with 0% in the two unmelted outer layers. A state's shares are as our DFT code divides it among the atoms, and another division would give other shares.\nEnergy to take in a cation from CeO₂ (space group 225, relaxed in r²SCAN in VASP) and WO₃ (space group 14, relaxed in r²SCAN in VASP): +0.18 ± 0.04 eV. It includes what the fast quench leaves in the glass.\nr²SCAN's root mean square force on the melted atoms was 0.25 eV/Å before it relaxed them. The largest force left in a cell has a median of 0.11 eV/Å, and is at most 3.09.", "run_times": ["melt and quench of 2 cells with the learned potential PET-MAD, 64 runs (174 atoms): 2,205 to 5,605 s each on 4 vCPUs (AMD EPYC, Intel Xeon).", "r²SCAN relaxation in our DFT code, 128 runs (174 atoms): 479 to 16,549 s each on 16 vCPUs (AMD EPYC, Intel Xeon).", "HSE06 single point in our DFT code, 4 runs (174 atoms): 662 to 1,140 s each on 16 vCPUs (AMD EPYC, Intel Xeon)."]}